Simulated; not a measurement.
{"property": "binding energies and charge levels of a defect pair", "host": "β-Ga₂O₃", "formula": "Ga2O3", "space_group": "C2/m", "defect": "Ca on a site of Ga next to Ti on a site of Ga", "symbol": "Ca_Ga–Ti_Ga", "method": "The defects' values and the gaps are calculated by DFT, and not measured. The main ones are the hybrid HSE06's, with PBE0's and r²SCAN's beside them where those were obtained. The program is the DFT code, a plane-wave PAW code, at 420 eV, with one mean-value k-point in each supercell. In every functional the cell is held at r²SCAN's lattice, and the host's sites and the distances between them are r²SCAN's. At each charge r²SCAN relaxed many starts in the small cell (sites, bonds made or broken, spins and random moves), and the best of those in the main cell. HSE06 then relaxed the best few at the charges that might be stable, with further starts where a carrier might settle on one atom. PBE0, whose gap is wider, relaxed HSE06's lowest states again. Charged cells have Kumagai and Oba's correction (Phys. Rev. B 89, 195205), by our own code, with the static permittivity. Band edges are the perfect crystal's in the same functional, a hybrid's from a coarse mesh plus r²SCAN's change to a fine one, and they aren't shifted to the measured gap. As a check of the size, r²SCAN's lowest structures were relaxed again in the large cell. There is no spin–orbit coupling, dispersion term or vibrational energy. Each run's spin is collinear and fixed. Open shells with no net spin were tried only on dangling bonds in a covalent crystal, or where some moments had turned over by themselves. Holes on separate anions were mostly tried only with parallel spins, so their net spin is undecided.", "known_error": "Against 60 measured levels of pairs, most of them in Si and none a deep one in an oxide, this method's HSE06 missed by 0.09 eV on average and by at most 0.42, so close levels or spins may be in the wrong order, and 14 of the 60 came out metastable or at or beyond a band's edge. Against 18 measured binding energies HSE06 missed by 0.21 eV on average and by at most 0.74, nearly always binding too strongly. Other functionals' values weren't checked against measurements. Levels in wide-gap oxides and nitrides are probably less sure, since they move with the share of exact exchange. The large cell moved about 95% of r²SCAN's levels and bindings by 0.09 eV or less, though it tends to move a layered host's further. Searching 61 defects again, with three times the random moves, found a lower state in HSE06 for 5 of them, by 0.2 to 0.5 eV, and at 7 of 183 stable charges.", "definitions": "The two parts are nearest neighbours of their kinds of site, and an interstitial lies beside its partner or on an atom beside it. A binding energy is the separate parts' energy less the pair's, so it's positive where they attract. At a fixed charge the parts share it in the cheapest way that their counted states allow, which may leave a hole (h⁺) or an electron (e⁻) to the crystal. At a given Fermi level each has its own stable charge, and electrons come and go at that level. A neutral defect is the lowest of its neutral state and its charged ones with their carriers given to the crystal, at the band's edge or self-trapped. Each charge has the lowest sites, shape and spin that were found for it, so a level may join states on unlike sites. Levels are thermodynamic. Stable charges, structures and unlabelled values are HSE06's. A level at or just beyond an edge is of a localised state, and may lie inside the real gap, above all where HSE06's is too narrow. Another functional's values are for the same charges, from its own valence band, and may lie outside its own gap. They're left out where no such state was obtained in it, or its lowest isn't counted. A state isn't counted if a carrier has over 30% of its weight spread on the far half of the atoms, so shallow, hydrogen-like levels are missing, and such a donor or acceptor shows as charged across the gap. Nor is one in which the host breaks down at an extreme charge, by joining its anions with more holes than the parts bring or by further atoms leaving their sites, though most that have a milder charge's shape do count, as do most pairs with v_O at +2. Such states weren't searched in full. A state's energy is its cell's less the perfect cell's, with its electrons exchanged at the valence band's top and no reservoir for its atoms. Its nearest atoms are in Å from its middle. An atom's moment is the spin in its share of the cell, which can be a neighbour's dangling bond's. A small v is a vacancy.", "band_gap_eV": {"HSE06": 4.18, "PBE0": 4.9, "r2SCAN": 3.03}, "binding_energies": {"at_fixed_charge": [{"reaction": "Ca_Ga(0) + Ti_Ga(+1) → Ca_Ga–Ti_Ga(+1)", "binding_eV": {"HSE06": 0.42, "PBE0": 0.42, "r2SCAN": 0.41, "r2SCAN_in_the_large_cell": 0.45}}, {"reaction": "Ca_Ga(-1) + Ti_Ga(+1) → Ca_Ga–Ti_Ga(0)", "binding_eV": {"HSE06": 0.7, "PBE0": 0.7, "r2SCAN": 0.7, "r2SCAN_in_the_large_cell": 0.71}}], "by_fermi_level_in_HSE06": [{"fermi_level": "the host's own trapped hole's", "reaction": "Ca_Ga(+1) + Ti_Ga(+1) + e⁻ → Ca_Ga–Ti_Ga(+1)", "binding_eV": {"HSE06": 0.21}}, {"fermi_level": "mid-gap", "reaction": "Ca_Ga(-1) + Ti_Ga(+1) → Ca_Ga–Ti_Ga(0)", "binding_eV": {"HSE06": 0.7}}, {"fermi_level": "the conduction band's bottom", "reaction": "Ca_Ga(-1) + Ti_Ga(0) → Ca_Ga–Ti_Ga(0) + e⁻", "binding_eV": {"HSE06": 0.04}}], "between_neutral_defects_in_HSE06": {"binding_eV": {"HSE06": 3.46}, "with_their_carriers_in_the_crystal": []}}, "stable_charges_in_HSE06": [1, 0], "charge_transition_levels": [{"transition": "(+1/0)", "above_valence_band_eV": {"HSE06": 0.48, "PBE0": 0.87, "r2SCAN": -0.09, "r2SCAN_in_the_large_cell": -0.05}, "below_conduction_band_in_HSE06_eV": 3.7}], "levels_at_or_just_beyond_an_edge_in_HSE06": [{"transition": "(0/-1)", "above_valence_band_eV": {"HSE06": 4.22, "PBE0": 4.61, "r2SCAN": 3.66, "r2SCAN_in_the_large_cell": 3.59}, "below_conduction_band_in_HSE06_eV": -0.04, "below_conduction_band_in_PBE0_eV": 0.3}], "parts_alone": {"Ca_Ga": {"stable_charges_in_HSE06": [1, 0, -1], "charge_transition_levels": [{"transition": "(+1/0)", "above_valence_band_eV": {"HSE06": 0.45, "PBE0": 0.83, "r2SCAN": -0.67, "r2SCAN_in_the_large_cell": -0.66}, "below_conduction_band_in_HSE06_eV": 3.74}, {"transition": "(0/-1)", "above_valence_band_eV": {"HSE06": 0.77, "PBE0": 1.15, "r2SCAN": 0.2, "r2SCAN_in_the_large_cell": 0.21}, "below_conduction_band_in_HSE06_eV": 3.42}]}, "Ti_Ga": {"stable_charges_in_HSE06": [1, 0], "charge_transition_levels": [{"transition": "(+1/0)", "above_valence_band_eV": {"HSE06": 3.52, "PBE0": 3.9, "r2SCAN": 2.99, "r2SCAN_in_the_large_cell": 2.99}, "below_conduction_band_in_HSE06_eV": 0.66}]}}, "states": [{"method": "HSE06", "charge": 1, "stable_for_fermi_levels_eV": [0.0, 0.48], "net_spin_μB": 1, "structure": "One Ca lies on a 6-fold site of Ga, with 6 O at 2.14 to 2.30 Å. One Ti lies on a 6-fold site of Ga, with 6 O at 1.80 to 2.11 Å. Those two atoms are 3.09 Å apart. Its largest moments, in μB, are 0.85 on O.", "energy_eV": {"HSE06": 3244.689}, "of_which_Kumagai_Oba_correction_eV": 0.202, "nearest_atoms": ["Ca -0.01 -1.54 -0.01", "Ti 0.01 1.54 0.01", "O 0.39 0.29 -1.24", "O 0.31 3.06 -1.10", "O -1.91 1.51 -0.29", "O -0.12 0.19 1.49", "O 1.92 1.55 0.70", "O -0.16 3.07 1.45", "O -2.11 -1.53 -0.37", "O 2.07 -1.53 0.82", "O -0.11 -3.24 1.51", "O 0.41 -3.37 -1.33"]}, {"method": "HSE06", "charge": 0, "stable_for_fermi_levels_eV": [0.48, 4.18], "net_spin_μB": 0, "structure": "One Ca lies on a 6-fold site of Ga, with 6 O at 2.15 to 2.34 Å. One Ti lies on a 6-fold site of Ga, with 6 O at 1.80 to 2.11 Å. Those two atoms are 3.11 Å apart.", "energy_eV": {"HSE06": 3245.173}, "of_which_Kumagai_Oba_correction_eV": 0, "nearest_atoms": ["Ca 0.00 -1.55 -0.02", "Ti 0.00 1.55 0.02", "O 0.39 0.32 -1.23", "O 0.30 3.08 -1.09", "O -1.92 1.53 -0.28", "O -0.13 0.22 1.51", "O 1.92 1.58 0.71", "O -0.15 3.09 1.46", "O -2.13 -1.50 -0.34", "O 0.49 -3.30 -1.22", "O 2.07 -1.49 0.86", "O -0.11 -3.20 1.54"], "next_state_found": {"method": "HSE06", "higher_by_eV": {"HSE06": 0.24}, "net_spin_μB": 0, "structure": "One Ca lies on a 6-fold site of Ga, with 6 O at 2.14 to 2.34 Å. One Ti lies on a 6-fold site of Ga, with 6 O at 1.88 to 2.12 Å. Those two atoms are 3.22 Å apart."}}, {"method": "HSE06", "charge": -1, "stable_for_fermi_levels_eV": null, "net_spin_μB": 1, "structure": "One Ca lies on a 6-fold site of Ga, with 6 O at 2.16 to 2.32 Å. One Ti lies on a 6-fold site of Ga, with 6 O at 1.88 to 2.13 Å. Those two atoms are 3.07 Å apart. Its largest moments, in μB, are 0.89 on Ti.", "energy_eV": {"HSE06": 3249.397}, "of_which_Kumagai_Oba_correction_eV": 0.089}], "search": {"charges_tried": [-2, -1, 0, 1, 2, 3], "r2SCAN_relaxations_in_the_small_cell": 382, "r2SCAN_relaxations_in_the_main_cell": 20, "HSE06_relaxations": 14}, "host_crystal": {"lattice": "relaxed in r²SCAN", "primitive_cell_Å": ["0.0000 3.0389 0.0000", "-1.3883 0.0000 5.6397", "6.1273 -1.5195 0.0024"], "atoms_Å": ["Ga 0.7000 0.0000 1.6630", "Ga 4.0390 1.5195 3.9792", "Ga 3.9246 0.0000 1.0480", "Ga 0.8144 1.5195 4.5941", "O 1.1667 0.0000 3.4363", "O 3.5723 1.5195 2.2059", "O 2.0360 0.0000 0.3591", "O 2.7030 1.5195 5.2830", "O 5.0319 0.0000 4.2674", "O -0.2929 1.5195 1.3748"], "static_permittivity_in_r2SCAN_xx_yy_zz": [10.2, 10.4, 12.2], "supercells": {"small": {"atoms": 80, "nearest_image_Å": 9.5}, "main": {"atoms": 170, "nearest_image_Å": 12.6, "matrix": [[-2, -2, -1], [-4, 1, 0], [1, -1, -2]], "k_point": [0.23, -0.188, -0.083]}, "large": {"atoms": 340, "nearest_image_Å": 16.3}}}, "notes_on_the_results": {"notes_with_values_in_HSE06_unless_they_name_another_method": ["In HSE06 the host traps a hole by itself, 0.24 eV from the band's edge, so a further one that a defect holds no more than 0.05 eV deeper isn't counted."]}, "run_times": ["search of many r²SCAN relaxations, four at a time, in the small cell, 9 runs (80 atoms): 843 to 1,919 s each on 16 vCPUs (AMD EPYC).", "r²SCAN relaxation, in the main cell, 21 runs: 52 to 586 s each on 8 vCPUs (AMD EPYC).", "HSE06 band edges, in the primitive cell (10 atoms): 16 s on 32 vCPUs (AMD EPYC).", "r²SCAN band edges, in the primitive cell, 2 runs (10 atoms): 4 to 44 s each on 32 vCPUs (AMD EPYC).", "HSE06 relaxation, in the main cell, 15 runs: 7 to 24 s each on one H100.", "r²SCAN relaxation, in the large cell: 58 s on 32 vCPUs (AMD EPYC).", "r²SCAN relaxation, in the large cell, 4 runs: 7 to 17 s each on one H100.", "PBE0 relaxation, in the main cell, 5 runs: 6 to 15 s each on one H100.", "PBE0 band edges, in the primitive cell (10 atoms): 13 s on 32 vCPUs (AMD EPYC)."]}